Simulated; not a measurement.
{"formula": "Mn2Pd9Sn", "space_group": "P4/mmm", "property": "relaxed structure and formation energy", "method": {"name": "r²SCAN", "program": "dft", "known_error": "On magnetic metals in our tests, it missed measured formation enthalpies by 0.08 eV per atom and volumes by 2% on average. Its competing phases and elements may have used any of our builds. Put on one zero, their energies agreed within 0.13 meV per atom in nine of ten, but about one magnetic run in fifty ended in another state."}, "notes": ["A learned potential took the relaxation's first steps, and DFT finished it. No distortion of lower symmetry was looked for, except any that an order of spins or orbitals brings, so the crystal may be unstable against one.", "The values with spin–orbit coupling rest on a further run, with no atom moved and the spins started along c. All the others leave it out.", "The hull is built from a list of measured and predicted phases of these elements, in the same method. Most of those were relaxed by a learned potential and then loosely by DFT, which in a few left the potential's cell as it was.", "In our tests the cohesive energies of 22 transition metals missed by 0.4 eV per atom on average, and a compound carries its elements' errors in proportion.", "The states at the Fermi level are averaged over about 0.1 eV.", "A label such as Pd1 counts that element's sites, in the structure's order.", "The formation energy is relative to antiferromagnetic δ-Mn (lower in r²SCAN than its usual form), fcc Pd (ferromagnetic in r²SCAN, unlike the real metal; the moments lower that metal by about 10 meV per Pd atom) and grey Sn.", "Our list of phases has no other structure of this formula, so none was compared.", "r²SCAN puts grey tin, the reference for Sn, about 0.1 eV per atom too far below white tin, the metal (against the real difference in Mehl et al., arXiv:2010.07168). So a metal's formation energy can be about 0.1 eV too high for each Sn atom, as our fit to measured intermetallics also finds, with a wide scatter. That changes its energy above the hull only where elemental Sn is a competing phase.", "r²SCAN can give a metal moments that are too large, or that the real one lacks, and can choose the wrong order."], "caution": "Some of these results are doubtful; see the notes after them.", "structure": {"cell": {"a": 3.958, "c": 11.668}, "sites": [["Mn", "2g", 0, 0, 0.3368], ["Pd", "1c", 0.5, 0.5, 0], ["Pd", "2e", 0, 0.5, 0.5], ["Pd", "2h", 0.5, 0.5, 0.3361], ["Pd", "4i", 0, 0.5, 0.1718], ["Sn", "1a", 0, 0, 0]], "relaxed_in": "r²SCAN", "before_relaxation": {"source": "a calculated one from the Alexandria database", "space_group": "P4/mmm", "cell": {"a": 3.974, "c": 11.816}, "sites": [["Mn", "2g", 0, 0, 0.3373], ["Pd", "1c", 0.5, 0.5, 0], ["Pd", "2e", 0, 0.5, 0.5], ["Pd", "2h", 0.5, 0.5, 0.3363], ["Pd", "4i", 0, 0.5, 0.1728], ["Sn", "1a", 0, 0, 0]]}}, "values": {"formation_energy_eV_per_atom": -0.4, "energy_above_hull_meV_per_atom": 10, "cohesive_energy_eV_per_atom": 4.28, "band_gap_eV": 0.0, "states_at_fermi_level_per_eV_per_atom": 0.67, "unenhanced_sommerfeld_coefficient_mJ_per_K2_per_mol_of_atoms": 1.57, "density_g_per_cm3": 10.78, "volume_Å3_per_atom": 15.23, "magnetic_order": "ferromagnetic", "kind_of_order_is_decided_in_this_method": false, "net_moment_μB_per_formula_unit": 9.6, "formation_energy_with_spin_orbit_eV_per_atom": -0.396, "band_gap_with_spin_orbit_eV": 0.0, "states_at_fermi_level_with_spin_orbit_per_eV_per_atom": 0.67, "dimensions_of_bonding": 3, "is_polar": false, "nearest_neighbours_Å": {"Mn–Pd": 2.75, "Pd–Pd": 2.75, "Pd–Sn": 2.8}, "neighbours": {"Mn": "12 Pd (4 at 2.75, 4 at 2.76 and 4 at 2.80 Å) [cuboctahedron]", "Pd1": "4 Sn at 2.80 Å and 8 Pd at 2.82 Å [cuboctahedron]", "Pd2": "4 Mn at 2.75 Å and 8 Pd (4 at 2.75 and 4 at 2.80 Å) [cuboctahedron]", "Pd3": "8 Pd (4 at 2.75 and 4 at 2.76 Å) and 4 Mn at 2.80 Å [cuboctahedron]", "Pd4": "8 Pd (2 at 2.76, 4 at 2.80 and 2 at 2.82 Å), 2 Mn at 2.76 Å and 2 Sn at 2.82 Å [cuboctahedron]", "Sn": "12 Pd (4 at 2.80 and 8 at 2.82 Å) [cuboctahedron]"}, "shortest_distances_of_other_pairs_Å": {"Mn–Mn": 3.81, "Mn–Sn": 3.93, "Sn–Sn": 3.96}, "lowest_mixture_of_other_formulas": [{"formula": "MnPd3", "space_group": "I4/mmm", "share_of_atoms": 0.667, "formation_energy_eV_per_atom": -0.364, "structure_is_from": "the Materials Project"}, {"formula": "Pd3Sn", "space_group": "Pm-3m", "share_of_atoms": 0.333, "formation_energy_eV_per_atom": -0.5, "structure_is_from": "the Materials Project"}], "energy_above_that_mixture_meV_per_atom": 10}, "notes_on_the_results": {"notes": ["The relaxed crystal is itself among the listed phases, one from Alexandria.", "The magnetic order is undecided, since the lowest states are too close to rank with confidence."]}, "run_times": {"relaxation_and_ground_state": ["The learned potential PET-OMat, first guess at the structure, which DFT may not use (12 atoms): 8 s on 4 vCPUs (AMD EPYC).", "r²SCAN single point, 6 runs (12 atoms, spin-polarised): from 17 s (50 k-points) to 40 s (196 k-points, light settings) on 4 vCPUs (Intel Xeon), summing to 2.8 min.", "r²SCAN single point, 14 runs (spin-polarised): from 10 s (24 atoms, 100 k-points, light settings) to 2.3 min (48 atoms, 64 k-points, light settings) on 16 vCPUs, summing to 6.6 min.", "r²SCAN relaxation (12 atoms, 196 k-points, spin-polarised, 6 steps): 11 s on 16 vCPUs (AMD EPYC).", "r²SCAN single point with band energies (12 atoms, 648 k-points, bands at 126 k-points, spin-polarised): 36 s on 16 vCPUs (Intel Xeon).", "r²SCAN single point with density of states (12 atoms, 128 k-points, 1,024-point k-mesh for the density of states, spin-polarised): 26 s on 16 vCPUs (Intel Xeon).", "r²SCAN+SOC single point with density of states (12 atoms, 128 k-points, 1,024-point k-mesh for the density of states): 48 s on 16 vCPUs (AMD EPYC).", "Together these used 2.5 vCPU-hours."]}}